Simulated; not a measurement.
{"formula": "MnTe", "space_group": "F-43m", "property": "magnetic ground state among collinear orders", "method": {"name": "r²SCAN+rVV10", "program": "our DFT code", "known_error": "On insulators without a U in our tests, it told rightly whether a magnet has a net moment or is an antiferromagnet in 124 of 135, missed measured ordered moments by 0.4 μB on average, and gave an order to 9 of 22 that really have none. Its competing phases and elements may have used one too. Put on one zero, their energies agreed within 0.13 meV per atom in nine of ten, but about one magnetic run in fifty ended in another state."}, "notes": ["The moments are spins alone, and a site's is that within a sphere whose radius is about 0.4 of its atom's shortest bond.", "The values with spin–orbit coupling rest on a further run, with no atom moved and the spins started along c. All the others leave it out.", "Without a U, the gap in r²SCAN+rVV10 of a compound with moments on an open d shell can be several times too narrow.", "With spin–orbit coupling a gap in r²SCAN+rVV10 is usually too narrow, so it needn't be nearer the real one than the gap without."], "caution": "Some of these results are doubtful; see the notes after them.", "values": {"magnetic_order": "antiferromagnetic", "kind_of_order_is_decided_in_this_method": true, "net_moment_μB_per_formula_unit": 0.0, "site_moments_μB": {"Mn": [4.34, -4.34]}, "with_spin_orbit": {"sizes_of_spin_moments_μB": {"Mn": 4.33}}, "without_it_on_the_same_k_points": {"sizes_of_spin_moments_μB": {"Mn": 4.34}}, "list_of_orders": [{"order": "the ground state's order (spins opposed in 2/3 of the Mn–Mn pairs at 4.49 Å and 1/3 at 6.35 Å)", "energy_meV_per_magnetic_atom": -100}, {"order": "spins opposed in 2/3 of the Mn–Mn pairs at 4.49 Å and none at 6.35 Å", "energy_meV_per_magnetic_atom": -97}, {"order": "spins opposed in half of the Mn–Mn pairs at 4.49 Å and all at 6.35 Å", "energy_meV_per_magnetic_atom": -75}, {"order": "parallel spins", "energy_meV_per_magnetic_atom": 0}]}, "structure": {"cell": {"a": 6.272}, "sites": [["Mn", "4a", 0, 0, 0], ["Te", "4c", 0.25, 0.25, 0.25]], "relaxed_in": "r²SCAN+rVV10", "starting_structure": "a calculated one from the Open Quantum Materials Database"}, "ground_state": {"method": "r²SCAN+rVV10", "program": "our DFT code", "energy_above_hull_meV_per_atom": 29}, "repeats": [{"of": "relaxation and ground state", "report": ["VASP relaxed MnTe again in r²SCAN+rVV10, from our DFT code's structure but with its own starting spins, with VASP's own PAW files and energies of the elements. Our DFT code's values are in brackets.", "It has space group F-43m, with a = 6.279 Å (6.272 Å).", "Formation energy: −0.540 eV per atom (−0.539).", "Volume: 30.95 Å³ per atom (30.85).", "Gap: 1.97 eV (1.95).", "Net moment: 0.00 μB per formula unit (0.00).", "Largest site moment: 4.35 μB (4.34).", "Magnetism: antiferromagnetic, with no net moment. Spins are opposed in 2/3 of the Mn–Mn pairs at 4.44 Å and in none at 6.28 Å. The spins form alternating (100) layers, 3.1 Å apart. The moments within atomic spheres, whose radii are about 0.4 of each atom's shortest bond and so grow with it, are Mn ±4.35 μB.", "This is the lowest state found from four collinear starts. On the structure relaxed from parallel spins, rougher runs with fewer k-points give the states these energies in meV per Mn, by the share of Mn–Mn pairs that are opposed: 2/3 at 4.49 Å and 1/3 at 6.35 Å, −99; this order (2/3 at 4.49 Å and none at 6.35 Å), −96; half at 4.49 Å and all at 6.35 Å, −74; parallel, 0. With each relaxed and with the full k-points, this state lies 106 meV per Mn below parallel spins. The order that is lowest in the list was relaxed too, and ended clearly higher.", "By our own fit to the orders' energies, the Mn–Mn pairs at 4.49 Å favour opposed spins, yet this order has 1/3 of them parallel. So a non-collinear order, which this search leaves out, may be lower.", "This order strains the crystal by up to 1.2%, which is averaged out in the structure above."], "run_times": {"this_calculation": ["VASP, r²SCAN+rVV10 single point, 11 runs (spin-polarised): from 43 s (2 atoms, 6×6×6 k-mesh, light settings) to 4.3 min (8 atoms, 64 k-points, light settings) on 4 vCPUs (AMD EPYC), summing to 22 min.", "The learned potential PET-OMat, finite-difference Hessian to precondition DFT's relaxation, 3 runs: from 8 s (2 atoms) to 18 s (8 atoms) on 4 vCPUs (AMD EPYC), summing to 41 s.", "VASP, r²SCAN+rVV10 relaxation (2 atoms, 6×6×6 k-mesh, spin-polarised, 3 steps): 3.0 min on 4 vCPUs (AMD EPYC).", "VASP, r²SCAN+rVV10 relaxation, 2 runs (spin-polarised, 3 steps): 3.0 min (4 atoms, 36 k-points) and 6.0 min (8 atoms, 16 k-points) on 16 vCPUs (AMD EPYC).", "VASP, r²SCAN+rVV10 single point with band energies (4 atoms, 150 k-points, bands at 74 k-points, spin-polarised): 4.8 min on 16 vCPUs (AMD EPYC).", "Together these used 5.4 vCPU-hours."]}}], "notes_on_the_results": {"notes": ["By their coarse meshes of k-points, the list's energies can be several meV off.", "The crystal lies 29 meV per atom above another structure of this formula, one from our own calculations in space group P4/nmm.", "Another structure of this formula, a measured one (COD 1537607) in space group P6_3/mmc, lies 17 meV per atom below the crystal.", "Spins are opposed in 2/3 of the Mn–Mn pairs at 4.44 Å and in 1/3 at 6.27 Å.", "This is the lowest state found from four collinear starts. The list's distances and energies, per Mn, are from rougher runs with fewer k-points, on the structure relaxed from parallel spins. With the two compared states relaxed and with the full k-points, this state lies 110 meV per Mn below parallel spins.", "In its magnetic order, a distortion strains the crystal by up to 0.4%, which is averaged out in the structure that is given."]}}